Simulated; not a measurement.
{"material": "amorphous SiO₂/largely crystalline HfO₂ with an oxide layer of 50% Ga and 50% Sc, at 3.6×10¹⁴ cations/cm²", "family": "thinner and thicker dipole layers between amorphous silica and largely crystalline hafnia", "design": {"dopant": "Sc", "codopant": "Ga", "share": 50, "cations": 4}, "added_cations_1e14_per_cm2": {"Ga": 1.81, "Sc": 1.81}, "method": "Learned potentials made this structure. NEP89 quenched the two films, and PET-MAD relaxed them, and then, with every mass set to 25 u, melted the middle of the stack at 5000 K, held it at 3200 K for 4.5 ps, cooled it to 1400 K in 9 ps and then to 100 K, and relaxed it. r²SCAN at 500 eV (PAW, Γ point, dipole correction) then relaxed it for up to 12 steps, towards 0.12 eV/Å. Atoms tagged 0 stayed where the potentials put them, and those tagged 2 moved as one body. The undoped stacks' and crystalline oxides' values were calculated beforehand in the DFT code, with the same PAW files. A threshold shift is the vacuum step of a blank, which is the same stack with a layer of HfO₂, less this stack's. The blank's layer has as many cations as this one. What HSE06 adds to the blank is taken from a blank with eight. No cell was tested for whether bonds still join the silica to the hafnia.", "check_against_measurements": "At this dose the method failed its check. With La, Al and Y, mean shifts from the blank were 0.165 V off, where predicting no shift gives 0.166, though the three came out in the measured order. From the stack with no layer, which wasn't the check's zero, they were 0.05 V off. The measured values were interpolated or scaled from other doses, and the other elements and quantities are unchecked at this one. No measured shift was compared for Ga. Measured with Sc alone, in other stacks: −0.05 V for a whole film of its oxide, with fixed charge taken out (Adachi et al., ECS Transactions 11(4), 157, 2007).", "limits": "There is no silicon channel, gate metal or fixed charge, and the layer was put at the interface by hand. The potentials have no explicit long-range electrostatics. PET-MAD's energies favour large dipoles more than r²SCAN's do, so it probably exaggerates differences between layers. The slab's free faces can set its gap. The melt's height is fixed by an assumed volume for each oxide, which the added thickness mostly repeats.", "note": "This is one small glass. Its step scatters from glass to glass by 0.6 to 1.2 V, depending on the layer, so only the mean of many is a prediction. A state's shares are as the DFT code divides it among the atoms, and another division would give other shares.", "zero_of_the_shifts": "The blank only adds HfO₂ to HfO₂, which should shift nothing, yet its vacuum step lies 0.21 ± 0.05 V from that of the stack with no layer, for an unknown cause. So the zero of these shifts is unsure by about that much, and those from the blank were mostly more negative than the measured ones. This layer's mean shift is negative from the blank and positive from the stack with no layer, so the calculation doesn't show which way it moves a threshold.", "threshold_shift_of_all_cells_V": {"mean": -0.055, "standard_error": 0.077, "cells": 127, "mean_from_the_stack_with_no_layer": 0.153}, "r2SCAN": {"vacuum_step_hafnia_less_silica_eV": -0.945, "slab_gap_eV": 3.96, "highest_filled_state_shares": {"Si": 0.0, "O": 0.94, "Hf": 0.05, "Sc": 0.0, "Ga": 0.0}, "lowest_empty_state_shares": {"Si": 0.01, "O": 0.36, "Hf": 0.49, "Sc": 0.14, "Ga": 0.0}, "threshold_shift_V": -0.767, "largest_force_left_eV_per_angstrom": 0.103, "dopants": {"Ga": {"effective_coordination_number": 3.95, "oxygen_bond_angstrom": 1.844, "share_of_its_oxygens_on_Si": 0.57, "share_of_its_oxygens_on_Hf": 0.57}, "Sc": {"effective_coordination_number": 4.23, "oxygen_bond_angstrom": 2.029, "share_of_its_oxygens_on_Si": 0.5, "share_of_its_oxygens_on_Hf": 0.6}}, "Si_O_Si_bridges": 38, "oxygens_on_one_Si": 19, "O_O_bonds": 0}, "structure_from_the_learned_potentials": {"cell_angstrom": [10.5, 10.5, 28.0], "elements": "Si O Si O O O O Si Si Si O Si Si O O O O O Si O O O Si Si O O Si O O Si Si O Si O O O O O Si O O Si O O O O O Si Si O O O O Si Si O O O O O O Si Si O O O O Si O Si O O O Hf Hf O Hf Hf O Hf Hf O O O O O O O O O Hf Hf Hf O O O O O O O Hf Hf Hf Hf O O O O Hf O O O Hf O O Hf O O O O O Hf O O O O O Hf O O O O Hf O Hf Hf Hf Hf O O O O O Hf O O Sc Ga O Sc Ga O O O", "tags": "1111100100001101100111010101011000010011100001010010110000011100101110112221112112112111112221111212111212121111121222121121221211121111121112211111111111", "positions_angstrom": [[6.885, 5.187, 9.536], [6.543, 8.474, 10.872], [1.687, 4.333, 10.585], [0.012, 3.587, 15.388], [7.122, 0.786, 9.508], [4.228, 0.771, 6.041], [3.615, 0.023, 8.395], [9.974, 6.252, 10.083], [8.544, 1.323, 6.157], [1.654, 8.799, 6.661], [7.317, 7.693, 6.138], [6.32, 3.353, 6.193], [7.913, 4.723, 17.31], [7.223, 3.397, 10.004], [10.498, 6.438, 8.582], [4.634, 9.8, 14.21], [8.845, 4.972, 9.949], [3.289, 8.769, 6.492], [4.272, 9.977, 7.01], [9.728, 8.937, 12.945], [3.245, 0.499, 11.746], [3.906, 0.846, 16.31], [1.027, 1.058, 5.872], [6.278, 2.154, 9.228], [3.034, 5.487, 8.058], [4.898, 1.964, 10.033], [7.544, 6.204, 6.78], [9.241, 7.468, 10.714], [8.376, 9.32, 8.021], [4.542, 1.442, 11.565], [0.179, 8.436, 14.091], [3.107, 3.1, 7.167], [0.102, 6.146, 7.002], [7.594, 2.522, 5.608], [7.888, 10.376, 5.741], [9.66, 2.362, 10.134], [9.104, 5.886, 6.473], [1.35, 9.315, 8.203], [0.025, 1.122, 10.729], [9.474, 10.384, 10.227], [0.69, 5.588, 10.914], [2.081, 4.222, 7.702], [1.308, 1.248, 7.478], [0.946, 4.78, 6.695], [2.177, 1.953, 5.094], [1.381, 3.196, 11.634], [8.712, 1.345, 7.801], [5.693, 7.167, 11.142], [7.343, 9.203, 6.741], [6.665, 4.953, 6.2], [4.486, 2.762, 12.486], [1.139, 9.95, 5.614], [6.498, 1.299, 14.347], [4.017, 5.558, 9.386], [8.544, 0.18, 8.925], [5.803, 9.532, 7.133], [6.145, 2.661, 7.671], [0.892, 7.412, 6.352], [7.179, 6.339, 8.359], [7.068, 5.672, 18.409], [1.375, 3.76, 9.081], [8.784, 3.54, 10.803], [2.012, 0.276, 8.589], [4.918, 3.121, 5.356], [3.221, 4.821, 10.591], [10.025, 1.533, 5.512], [1.409, 0.798, 9.978], [6.003, 0.003, 13.546], [5.376, 4.738, 9.023], [3.613, 2.255, 5.867], [6.667, 5.846, 10.962], [4.486, 6.988, 10.006], [2.019, 9.732, 21.057], [9.025, 8.06, 22.188], [0.286, 5.624, 20.579], [0.535, 6.111, 18.455], [9.026, 2.759, 20.007], [0.449, 3.19, 13.47], [9.034, 4.634, 21.085], [5.52, 7.839, 14.413], [5.776, 7.434, 17.909], [7.276, 6.815, 22.315], [9.157, 5.631, 16.706], [7.229, 3.554, 19.878], [5.523, 1.668, 21.762], [1.636, 9.322, 13.861], [7.404, 1.041, 19.694], [5.211, 2.382, 17.96], [2.191, 4.796, 16.64], [5.977, 9.273, 18.71], [3.766, 0.333, 21.594], [7.267, 0.332, 21.606], [5.522, 8.069, 22.181], [3.901, 6.543, 18.592], [3.673, 3.795, 19.393], [2.128, 4.494, 13.789], [1.664, 2.419, 17.884], [3.778, 9.255, 22.898], [4.428, 8.726, 16.859], [9.026, 1.664, 21.778], [4.61, 0.111, 18.013], [2.179, 6.131, 15.014], [6.007, 2.246, 15.974], [3.786, 5.627, 20.578], [4.349, 3.33, 15.404], [2.025, 1.668, 21.76], [8.024, 8.228, 17.733], [2.014, 7.162, 20.381], [7.804, 10.205, 18.148], [3.813, 1.204, 19.741], [1.398, 0.036, 16.077], [6.54, 0.496, 16.92], [1.988, 2.746, 20.048], [5.536, 4.641, 21.075], [9.405, 0.655, 17.575], [0.265, 0.33, 21.605], [5.516, 7.161, 20.375], [3.775, 6.813, 22.318], [7.024, 3.918, 16.257], [0.271, 9.25, 22.906], [5.805, 0.509, 12.022], [0.808, 0.289, 17.865], [7.265, 9.253, 22.906], [8.894, 3.571, 18.005], [2.035, 4.638, 21.076], [0.276, 6.81, 22.324], [1.985, 1.89, 14.017], [7.29, 5.625, 20.577], [0.308, 3.766, 19.546], [0.671, 6.875, 14.035], [9.916, 8.534, 15.529], [5.524, 9.733, 21.046], [0.308, 4.191, 17.259], [0.332, 8.843, 18.42], [3.0, 9.498, 15.582], [9.8, 7.565, 17.218], [5.434, 2.786, 20.018], [2.022, 8.064, 22.186], [0.178, 1.061, 12.331], [1.765, 7.618, 16.476], [0.349, 1.256, 19.803], [9.028, 7.157, 20.38], [9.019, 9.728, 21.06], [2.236, 7.783, 18.397], [2.719, 9.755, 18.358], [5.263, 6.979, 12.685], [8.305, 8.892, 11.657], [1.873, 0.404, 12.912], [3.569, 7.446, 14.686], [3.39, 3.186, 17.182], [3.397, 3.131, 13.836], [9.139, 3.598, 12.348], [6.197, 6.925, 16.017], [6.951, 9.176, 13.572]]}, "structure_after_r2SCAN": {"cell_angstrom": [10.5, 10.5, 28.0], "elements": "Si O Si O O O O Si Si Si O Si Si O O O O O Si O O O Si Si O O Si O O Si Si O Si O O O O O Si O O Si O O O O O Si Si O O O O Si Si O O O O O O Si Si O O O O Si O Si O O O Hf Hf O Hf Hf O Hf Hf O O O O O O O O O Hf Hf Hf O O O O O O O Hf Hf Hf Hf O O O O Hf O O O Hf O O Hf O O O O O Hf O O O O O Hf O O O O Hf O Hf Hf Hf Hf O O O O O Hf O O Sc Ga O Sc Ga O O O", "tags": "1111100100001101100111010101011000010011100001010010110000011100101110112221112112112111112221111212111212121111121222121121221211121111121112211111111111", "positions_angstrom": [[6.884, 5.22, 9.558], [6.555, 8.565, 10.85], [1.698, 4.401, 10.6], [0.028, 3.903, 15.438], [7.129, 0.818, 9.515], [4.228, 0.771, 6.041], [3.615, 0.023, 8.395], [9.966, 6.302, 10.084], [8.544, 1.323, 6.157], [1.654, 8.799, 6.661], [7.317, 7.693, 6.138], [6.32, 3.353, 6.193], [7.917, 5.041, 17.335], [7.235, 3.441, 10.017], [10.498, 6.438, 8.582], [4.76, 9.987, 14.27], [8.831, 5.03, 9.967], [3.289, 8.769, 6.492], [4.272, 9.977, 7.01], [9.748, 9.082, 12.919], [3.266, 0.659, 11.82], [3.989, 1.029, 16.288], [1.027, 1.058, 5.872], [6.285, 2.19, 9.244], [3.034, 5.487, 8.058], [4.907, 2.055, 10.062], [7.544, 6.204, 6.78], [9.247, 7.538, 10.692], [8.376, 9.32, 8.021], [4.552, 1.607, 11.617], [0.178, 8.676, 14.123], [3.107, 3.1, 7.167], [0.102, 6.146, 7.002], [7.594, 2.522, 5.608], [7.888, 10.376, 5.741], [9.67, 2.428, 10.149], [9.104, 5.886, 6.473], [1.35, 9.315, 8.203], [0.029, 1.175, 10.723], [9.485, 10.433, 10.218], [0.674, 5.641, 10.922], [2.081, 4.222, 7.702], [1.308, 1.248, 7.478], [0.946, 4.78, 6.695], [2.177, 1.953, 5.094], [1.416, 3.306, 11.699], [8.712, 1.345, 7.801], [5.689, 7.261, 11.088], [7.343, 9.203, 6.741], [6.665, 4.953, 6.2], [4.474, 2.937, 12.523], [1.139, 9.95, 5.614], [6.59, 1.51, 14.391], [4.023, 5.606, 9.372], [8.544, 0.18, 8.925], [5.803, 9.532, 7.133], [6.145, 2.661, 7.671], [0.892, 7.412, 6.352], [7.179, 6.339, 8.359], [7.062, 5.996, 18.425], [1.401, 3.784, 9.107], [8.797, 3.601, 10.822], [2.012, 0.276, 8.589], [4.918, 3.121, 5.356], [3.216, 4.933, 10.603], [10.025, 1.533, 5.512], [1.412, 0.827, 9.973], [6.105, 0.217, 13.585], [5.377, 4.76, 9.054], [3.613, 2.255, 5.867], [6.664, 5.933, 10.963], [4.512, 7.058, 9.93], [2.044, 10.082, 21.092], [9.05, 8.41, 22.222], [0.31, 5.974, 20.614], [0.499, 6.4, 18.495], [9.045, 3.104, 20.055], [0.459, 3.46, 13.546], [9.059, 4.984, 21.119], [5.553, 8.029, 14.312], [5.743, 7.743, 17.992], [7.3, 7.166, 22.35], [9.142, 5.958, 16.72], [7.257, 3.905, 19.913], [5.548, 2.018, 21.796], [1.627, 9.565, 13.908], [7.408, 1.374, 19.726], [5.204, 2.692, 17.968], [2.195, 5.126, 16.676], [5.936, 9.603, 18.694], [3.791, 0.683, 21.629], [7.292, 0.682, 21.64], [5.547, 8.419, 22.215], [3.918, 6.804, 18.658], [3.707, 4.145, 19.432], [2.138, 4.743, 13.83], [1.723, 2.77, 17.922], [3.802, 9.605, 22.932], [4.093, 8.929, 17.158], [9.05, 2.014, 21.812], [4.557, 0.45, 18.084], [2.195, 6.42, 15.049], [6.016, 2.508, 15.992], [3.81, 5.977, 20.612], [4.327, 3.563, 15.433], [2.049, 2.018, 21.794], [8.075, 8.559, 17.798], [2.039, 7.512, 20.415], [7.819, 10.525, 18.184], [3.86, 1.59, 19.804], [1.472, 0.264, 16.168], [6.565, 0.815, 16.963], [2.019, 3.096, 20.098], [5.56, 4.991, 21.109], [9.415, 0.979, 17.618], [0.289, 0.68, 21.639], [5.541, 7.511, 20.41], [3.8, 7.164, 22.353], [7.014, 4.207, 16.306], [0.296, 9.6, 22.94], [5.845, 0.716, 12.073], [0.825, 0.62, 17.923], [7.29, 9.603, 22.94], [8.907, 3.909, 18.047], [2.059, 4.988, 21.11], [0.3, 7.16, 22.359], [1.945, 2.106, 14.053], [7.315, 5.975, 20.612], [0.329, 4.095, 19.595], [0.673, 7.115, 14.08], [9.905, 8.832, 15.54], [5.549, 10.083, 21.08], [0.32, 4.531, 17.332], [0.395, 9.159, 18.441], [3.039, 9.762, 15.571], [9.849, 7.876, 17.254], [5.469, 3.128, 20.052], [2.046, 8.414, 22.22], [0.157, 1.135, 12.313], [1.71, 7.856, 16.522], [0.366, 1.608, 19.84], [9.053, 7.507, 20.414], [9.044, 10.078, 21.094], [2.338, 8.205, 18.398], [2.674, 10.226, 18.595], [5.215, 7.105, 12.627], [8.332, 8.976, 11.637], [1.841, 0.632, 12.918], [3.607, 7.732, 14.733], [3.426, 3.625, 17.262], [3.374, 3.339, 13.862], [9.151, 3.72, 12.362], [6.106, 7.351, 16.072], [7.014, 9.358, 13.531]]}, "run_times": ["melt and quench of 2 cells with the learned potential PET-MAD, 64 runs (154 atoms): 1,962 to 5,348 s each on 4 vCPUs (AMD EPYC, Intel Xeon).", "r²SCAN relaxation, 128 runs (154 atoms): 89 to 797 s each on 16 vCPUs (AMD EPYC, Intel Xeon).", "HSE06 single point, 4 runs (154 atoms): 390 to 873 s each on 16 vCPUs (AMD EPYC, Intel Xeon)."]}